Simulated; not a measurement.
{"formula": "CsNaHfSe3", "space_group": "Cmcm", "property": "refractive index and optical absorption", "method": {"name": "r²SCAN+rVV10 by independent particles, moved to HSE06's gap, without excitons, local fields, phonons or spin–orbit coupling", "program": "dft", "known_error": "In our tests on 54 crystals with direct gaps over 1.2 eV, it missed the refractive index measured below the gap by 3% on average, while Abbe numbers were about a quarter too high, and absorption near the edge was often only half the measured."}, "notes": ["The onsets share the error of HSE06's gap. In our tests on 150 semiconductors to which it gave 1 to 4 eV, HSE06 missed the measured gap by 0.3 eV on average, and was up to about 1 eV too narrow in ionic ones.", "Coordinates of k are in the reciprocal axes of the conventional cell.", "The remaining notes are on the crystal's structure and ground state.", "The gap in r²SCAN+rVV10 is typically 20 to 30% too narrow, by our tests."], "structure": {"cell": {"a": 7.585, "b": 13.81, "c": 7.281}, "sites": [["Cs", "4c", 0, 0.24, 0.25], ["Na", "4c", 0, 0.9299, 0.25], ["Hf", "4c", 0, 0.5523, 0.25], ["Se", "4c", 0, 0.7288, 0.25], ["Se", "8e", 0.2666, 0, 0]], "relaxed_in": "r²SCAN+rVV10", "starting_structure": "a calculated one from the Alexandria database"}, "values": {"refractive_index_at_long_wavelengths": 2.22, "electronic_permittivity": 4.91, "refractive_index_at_589_nm": 2.39, "refractive_index_at_589_nm_by_polarisation": {"along a": 2.3, "along b": 2.3, "along c": 2.58}, "birefringence_at_long_wavelengths": 0.158, "birefringence_at_589_nm": 0.279, "abbe_number": null, "onset_of_direct_absorption_at_1_per_μm_eV": 2.69, "onset_above_band_gap_eV": 0.24, "onset_of_direct_absorption_at_10_per_μm_eV": 2.88, "direct_absorption_at_589_nm_per_μm": 0, "efficiency_of_an_ideal_solar_cell_0.5_μm_thick_by_direct_absorption_percent": 8.4}, "ground_state": {"method": "r²SCAN+rVV10", "program": "dft", "energy_above_hull_meV_per_atom": 43, "magnetic_order": "none"}, "notes_on_the_results": {"notes": ["Every transition is moved up by 0.49 eV, which makes the least direct gap 2.48 eV, as in HSE06. The band gap in HSE06 is 2.45 eV, and without phonons nothing is absorbed between the two.", "The transition across r²SCAN+rVV10's least direct gap, at the zone-boundary point k = (0, 1, 0), is weak: its Kane energy 2|p|²/m is 0.03 eV, as a mean over polarisations (0.00 along a, 0.00 along b and 0.10 along c). The first transition at that point whose mean Kane energy is 1 eV or more lies 0.36 eV higher.", "Some polarisation reaches 1 per μm at 2.64 eV, and at 3.88 eV all of them do, a spread of 1.24 eV. By axis, it is first reached at 2.80 eV along a, 3.88 eV along b and 2.64 eV along c.", "Up to 9 eV, the mean ε₂, smoothed by 0.1 eV, has peaks of 3.0 at 3.0 eV, 6.6 at 4.3 eV and 5.4 at 6.5 eV.", "The mean index rises by 0.2191 from 656 to 486 nm, for an Abbe number of 6.4, which doesn't count, since the crystal absorbs at or near those wavelengths.", "Sunlight (AM1.5G) offers 6.8 mA/cm² above the band gap of 2.45 eV, of which a film 500 nm thick on a mirror, with no reflection at its front, absorbs 4.3. With only the radiative loss of a perfect absorber with that gap, a film's efficiency would be 8.4%."]}, "run_times": {"this_property": ["HSE06 single point with band energies (12 atoms, 36 k-points, bands at 3 k-points): 34 s on 16 vCPUs (Intel Xeon).", "r²SCAN+rVV10 single point with independent-particle optics (12 atoms, 48 k-points, 24-point k-mesh for the optics, 169 bands, k·p interpolation between the k-points): 66 s on 4 vCPUs (AMD EPYC).", "r²SCAN+rVV10 single point with independent-particle optics (12 atoms, 48 k-points, 1 k-point for the optics, 34 empty bands): 26 s on 4 vCPUs (AMD EPYC).", "Together these used 15 vCPU-minutes."]}}